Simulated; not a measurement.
{"formula": "MnAlCl6", "space_group": "C2", "property": "magnetic ground state among collinear orders", "method": {"name": "r²SCAN+U+rVV10 (U = 1.7 eV on Mn)", "program": "dft", "known_error": "On oxides and halides with a U in our tests, it told rightly whether a magnet has a net moment or is an antiferromagnet in 158 of 184, missed measured ordered moments by 0.3 μB on average, and gave an order to 10 of 11 that really have none. Its competing phases and elements may have used any of our builds. Put on one zero, their energies agreed within 0.13 meV per atom in nine of ten, but about one magnetic run in fifty ended in another state."}, "notes": ["The moments are spins alone, and a site's is that within a sphere whose radius is about 0.4 of its atom's shortest bond.", "A label such as Cl3 counts that element's sites, in the structure's order.", "In our tests on five chlorides and bromides, the gap in r²SCAN with a U was up to 1.5 eV too narrow."], "caution": "Some of these results are doubtful; see the notes after them.", "values": {"magnetic_order": "ferromagnetic", "kind_of_order_is_decided_in_this_method": true, "net_moment_μB_per_formula_unit": 4.0, "magnetisation_T": 0.26, "site_moments_μB": {"Mn": 3.78, "Cl3": -0.06}, "list_of_orders": [{"order": "parallel spins", "energy_meV_per_magnetic_atom": 0}, {"order": "spins opposed in none of the Mn–Mn pairs at 5.91 Å, all at 6.04 Å and none at 6.07 Å", "energy_meV_per_magnetic_atom": 1.2}, {"order": "spins opposed in none of the Mn–Mn pairs at 5.91 Å, all at 6.04 Å and all at 6.07 Å", "energy_meV_per_magnetic_atom": 1.4}, {"order": "spins opposed in none of the Mn–Mn pairs at 5.91 Å, none at 6.04 Å and all at 6.07 Å", "energy_meV_per_magnetic_atom": 1.9}, {"order": "spins opposed in all of the Mn–Mn pairs at 5.91 Å, none at 6.04 Å and half at 6.07 Å", "energy_meV_per_magnetic_atom": 2.4}]}, "structure": {"cell": {"a": 5.914, "b": 10.593, "c": 6.044, "beta": 106.22}, "sites": [["Mn", "2a", 0, 0, 0], ["Al", "2a", 0, 0.6736, 0], ["Cl", "4c", 0.2205, 0.8251, 0.2326], ["Cl", "4c", 0.239, 0.6552, 0.7627], ["Cl", "4c", 0.2531, 0.0117, 0.7756]], "relaxed_in": "r²SCAN+U+rVV10 (U = 1.7 eV on Mn)", "starting_structure": "a calculated one from the Open Quantum Materials Database"}, "ground_state": {"method": "r²SCAN+U+rVV10", "program": "dft", "energy_above_hull_meV_per_atom": 11}, "notes_on_the_results": {"notes": ["By their coarse meshes of k-points, the list's energies can be several meV off.", "This is the lowest state found from six collinear starts. The list's distances and energies, per Mn, are from rougher runs with fewer k-points, on the structure relaxed from parallel spins. With the full k-points, and relaxed only where that promised a gain, the best other state lies 1.3 meV per Mn higher. The list leaves out further states, from +2.8 up.", "The electrons with a U may settle in several states, and this is the lowest that a search found in this cell."]}}